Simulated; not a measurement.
{"formula": "LuTaB4", "space_group": "Immm", "property": "Bader charges", "method": {"name": "r²SCAN, with Bader's analysis of the density", "program": "our DFT code", "known_error": "In our tests on over 100 crystals, our DFT code's and VASP's mean charges of an element differed by 0.01 e in the median, and by about 0.3 e at most, in perchlorates, where our DFT code's match a calculation with all the electrons."}, "notes": ["A Bader charge is not an oxidation state: in a salt it's usually smaller, and in an alloy it also counts how the atoms share the space.", "Our own script averages the atoms' charges, and gives any maximum of the density on a bond between two like atoms of a non-metal or metalloid to those atoms.", "Electrons between the atoms, as in an electride, count as an atom's unless the density has a maximum there.", "The values leave out spin–orbit coupling."], "values": {"mean_charges_e": {"Lu": 1.54, "Ta": 1.49, "B": -0.76}, "mean_basin_volumes_Å3": {"Lu": 11.2, "Ta": 12.5, "B": 8.8}}, "structure": {"cell": {"a": 3.134, "b": 5.423, "c": 6.94}, "sites": [["Lu", "2a", 0, 0, 0], ["Ta", "2c", 0.5, 0.5, 0], ["B", "8l", 0, 0.3348, 0.2498]], "relaxed_in": "r²SCAN", "starting_structure": "a calculated one from the Alexandria database"}, "ground_state": {"method": "r²SCAN", "program": "our DFT code", "energy_above_hull_meV_per_atom": 23, "magnetic_order": "none"}, "notes_on_the_results": {"notes": ["The remaining notes are on the crystal's structure and ground state.", "The crystal lies 23 meV per atom above another structure of this formula, one from our own calculations in space group P6/mmm."]}, "run_times": {"this_property": ["Our DFT code, r²SCAN single point with Bader charges (6 atoms, 1,536 k-points): 24 s on 4 vCPUs (Intel Xeon)."]}}